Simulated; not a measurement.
{"formula": "Ni(NH3)6(I3)2", "space_group": "C2/c", "property": "magnetic ground state among collinear orders", "method": {"name": "r²SCAN+U+rVV10 (U = 2.4 eV on Ni)", "program": "dft", "known_error": "On oxides and halides with a U in our tests, it told rightly whether a magnet has a net moment or is an antiferromagnet in 158 of 184, missed measured ordered moments by 0.3 μB on average, and gave an order to 10 of 11 that really have none. Its competing phases and elements may have used any of our builds. Put on one zero, their energies agreed within 0.13 meV per atom in nine of ten, but about one magnetic run in fifty ended in another state."}, "notes": ["The moments are spins alone, and a site's is that within a sphere whose radius is about 0.4 of its atom's shortest bond.", "The values with spin–orbit coupling rest on a further run, with no atom moved and the spins started along c. All the others leave it out.", "In our tests on oxides of divalent Mn or Ni, the gap in r²SCAN with a U was mostly too narrow, by up to 1.8 eV.", "With spin–orbit coupling a gap in r²SCAN+U+rVV10 is usually too narrow, so it needn't be nearer the real one than the gap without."], "caution": "Some of these results are doubtful; see the notes after them.", "structure": {"cell": {"a": 14.948, "b": 15.045, "c": 8.636, "beta": 101.36}, "sites": [["Ni", "4c", 0.25, 0.25, 0], ["N", "8f", 0.1327, 0.3266, 0.89], ["N", "8f", 0.1927, 0.1315, 0.8873], ["N", "8f", 0.1873, 0.222, 0.1952], ["H", "8f", 0.0749, 0.2893, 0.8781], ["H", "8f", 0.1357, 0.3497, 0.7802], ["H", "8f", 0.129, 0.2571, 0.1952], ["H", "8f", 0.1237, 0.1339, 0.8516], ["H", "8f", 0.1221, 0.3811, 0.954], ["H", "8f", 0.2061, 0.0774, 0.959], ["H", "8f", 0.2288, 0.2356, 0.301], ["H", "8f", 0.1684, 0.1574, 0.2018], ["H", "8f", 0.2173, 0.1162, 0.7886], ["I", "4a", 0, 0, 0], ["I", "4e", 0, 0.4293, 0.25], ["I", "8f", 0.0558, 0.1876, 0.509], ["I", "8f", 0.1794, 0.4237, 0.4635]], "relaxed_in": "r²SCAN+U+rVV10 (U = 2.4 eV on Ni)", "starting_structure": "a calculated one from the Materials Project"}, "values": {"magnetic_order": "antiferromagnetic", "kind_of_order_is_decided_in_this_method": false, "net_moment_μB_per_formula_unit": 0.0, "site_moments_μB": {"Ni": [1.69, -1.69]}, "with_spin_orbit": {"sizes_of_spin_moments_μB": {"Ni": 1.69}}, "without_it_on_the_same_k_points": {"sizes_of_spin_moments_μB": {"Ni": 1.69}}, "list_of_orders": [{"order": "spins opposed in all of the Ni–Ni pairs at 7.86 Å, none at 8.64 Å and none at 8.67 Å", "energy_meV_per_magnetic_atom": -0.1}, {"order": "spins opposed in all of the Ni–Ni pairs at 7.86 Å, all at 8.64 Å and half at 8.67 Å", "energy_meV_per_magnetic_atom": -0.1}, {"order": "the ground state's order (spins opposed in all of the Ni–Ni pairs at 7.86 Å, none at 8.64 Å and all at 8.67 Å)", "energy_meV_per_magnetic_atom": -0.1}, {"order": "spins opposed in half of the Ni–Ni pairs at 7.86 Å, none at 8.64 Å and half at 8.67 Å", "energy_meV_per_magnetic_atom": -0.1}, {"order": "parallel spins", "energy_meV_per_magnetic_atom": 0}]}, "ground_state": {"method": "r²SCAN+U+rVV10", "program": "dft", "energy_above_hull_meV_per_atom": 51}, "notes_on_the_results": {"notes": ["By their coarse meshes of k-points, the list's energies can be several meV off.", "The magnetic order is undecided, since the lowest states are too close to rank with confidence. One of them has a net moment of 2.0 μB per formula unit, and the values are for another. Spins are opposed in all of the Ni–Ni pairs at 7.86 Å and in none at 8.64 Å. The spins form alternating (110) layers, 5.2 Å apart. With its spins parallel, the net moment is 2.00 μB per formula unit, which counts the spin outside the spheres too. The spins lie 7.9 Å or more apart and hardly couple, so they would be paramagnetic at all but the lowest temperatures.", "This is the lowest state found from nine collinear starts. The list's distances and energies, per Ni, are from rougher runs with fewer k-points, on the structure relaxed from parallel spins. With the full k-points, and relaxed only where that promised a gain, this state lies 0.1 meV per Ni below parallel spins. Relaxing this order promised next to no gain, so its structure is the one to which the parallel start relaxed. In the rougher runs, an opposed order at 0.0 meV per Ni has a gap in r²SCAN+U+rVV10 that is 0.05 eV wider than parallel spins'. The list leaves out further states, from −0.1 up.", "The ground state's band edges weren't searched for again with spin–orbit coupling, so its gap with that may be too wide."]}}